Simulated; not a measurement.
{"formula": "(H3O)K(HSO4)2", "space_group": "P2_1/c", "property": "relaxed structure and formation energy", "method": {"name": "r²SCAN", "program": "dft", "known_error": "On oxides and halides in our tests, it missed measured formation enthalpies by 0.07 eV per atom and volumes by 1% on average. Its competing phases and elements may have used any of our builds. Put on one zero, their energies agreed within 0.13 meV per atom in nine of ten, but about one magnetic run in fifty ended in another state."}, "notes": ["A learned potential took the relaxation's first steps, and DFT finished it. No distortion of lower symmetry was looked for, except any that an order of spins or orbitals brings, so the crystal may be unstable against one.", "The hull is built from a list of measured and predicted phases of these elements, in the same method. Most of those were relaxed by a learned potential and then loosely by DFT, which in a few left the potential's cell as it was.", "The formation energy leaves out zero-point energy, which matters with so much hydrogen.", "A label such as H1 counts that element's sites, in the structure's order.", "The formation energy is relative to bcc K, H₂ molecules, orthorhombic S₈ and O₂ molecules.", "Our list of phases has no other structure of this formula, so none was compared.", "The gap in r²SCAN is typically 20 to 30% too narrow, by our tests."], "structure": {"cell": {"a": 7.213, "b": 13.502, "c": 8.48, "beta": 105.89}, "sites": [["K", "4e", 0.0942, 0.0291, 0.2756], ["H", "4e", 0.1633, 0.7271, 0.9678], ["H", "4e", 0.2998, 0.2234, 0.5498], ["H", "4e", 0.3751, 0.5707, 0.485], ["H", "4e", 0.4426, 0.2073, 0.2017], ["H", "4e", 0.4524, 0.1692, 0.715], ["S", "4e", 0.0155, 0.7027, 0.622], ["S", "4e", 0.4011, 0.5263, 0.2461], ["O", "4e", 0.0537, 0.1187, 0.9839], ["O", "4e", 0.0848, 0.6746, 0.7939], ["O", "4e", 0.1282, 0.2167, 0.405], ["O", "4e", 0.1993, 0.746, 0.5824], ["O", "4e", 0.2488, 0.5057, 0.1003], ["O", "4e", 0.2951, 0.5716, 0.3681], ["O", "4e", 0.4287, 0.2279, 0.6405], ["O", "4e", 0.4564, 0.0986, 0.274], ["O", "4e", 0.5013, 0.5654, 0.6763]], "relaxed_in": "r²SCAN", "before_relaxation": {"source": "a calculated one from the Materials Project", "space_group": "P2_1/c", "cell": {"a": 7.144, "b": 13.466, "c": 8.388, "beta": 105.58}, "sites": [["K", "4e", 0.0954, 0.0297, 0.275], ["H", "4e", 0.1602, 0.7254, 0.9679], ["H", "4e", 0.3039, 0.2238, 0.5476], ["H", "4e", 0.3762, 0.5699, 0.4896], ["H", "4e", 0.4455, 0.2068, 0.2036], ["H", "4e", 0.4573, 0.1688, 0.7148], ["S", "4e", 0.013, 0.7023, 0.6248], ["S", "4e", 0.4004, 0.5262, 0.2452], ["O", "4e", 0.0554, 0.1182, 0.9814], ["O", "4e", 0.0831, 0.6739, 0.7976], ["O", "4e", 0.133, 0.2179, 0.401], ["O", "4e", 0.1964, 0.7467, 0.5839], ["O", "4e", 0.2465, 0.5042, 0.1007], ["O", "4e", 0.2961, 0.5704, 0.3705], ["O", "4e", 0.4317, 0.2283, 0.6411], ["O", "4e", 0.4597, 0.0996, 0.2785], ["O", "4e", 0.497, 0.5649, 0.6781]]}}, "values": {"formation_energy_eV_per_atom": -1.381, "energy_above_hull_meV_per_atom": 0, "cohesive_energy_eV_per_atom": 3.97, "band_gap_eV": 6.34, "gap_is_direct": true, "least_direct_gap_eV": 6.34, "density_g_per_cm3": 2.11, "volume_Å3_per_atom": 11.68, "magnetic_order": "none", "dimensions_of_bonding": 3, "is_polar": false, "nearest_neighbours_Å": {"H–O": 1.0, "S–O": 1.44, "K–O": 2.7}, "neighbours": {"K": "8 O at 2.70 to 2.96 Å [1 more O at 3.51 Å]", "H1, H3, H4 and H5": "1 O at 1.00 to 1.01 Å, facing 1 O at 1.58 to 1.66 Å (O–H···O 172 to 178°)", "H2": "1 O at 1.03 Å, facing 1 O at 1.49 Å (O–H···O 173°)", "S1 and S2": "4 O at 1.44 to 1.57 Å", "O1 and O5": "1 S at 1.44 to 1.45 Å and 2 K at 2.70 to 2.96 Å", "O2, O3 and O8": "1 S at 1.46 to 1.48 Å and 1 K at 2.74 to 2.78 Å", "O4": "1 H at 1.00 Å and 1 S at 1.57 Å", "O6": "1 H at 1.00 Å, 1 S at 1.57 Å and 1 K at 2.80 Å", "O7": "3 H (1 at 1.00, 1 at 1.01 and 1 at 1.03 Å)", "O9": "1 S at 1.49 Å"}, "lowest_mixture_of_other_formulas": [{"formula": "(H3O)HSO4", "space_group": "P2_1/c", "share_of_atoms": 0.588, "formation_energy_eV_per_atom": -1.178, "structure_is_from": "the Materials Project"}, {"formula": "KHSO4", "space_group": "Pbca", "share_of_atoms": 0.412, "formation_energy_eV_per_atom": -1.667, "structure_is_from": "the Materials Project"}], "energy_above_that_mixture_meV_per_atom": -2}, "notes_on_the_results": {"notes": ["The relaxed crystal is itself among the listed phases, one from the Materials Project, and the Materials Project or the COD lists a sample in its space group.", "No moments survive from a start with parallel spins.", "The band gap is direct, at Γ."]}, "run_times": {"relaxation_and_ground_state": ["The learned potential PET-MAD, first guess at the structure, which DFT may not use (68 atoms): 17 s on 4 vCPUs (Intel Xeon).", "r²SCAN single point (68 atoms, 12 k-points, spin-polarised): 19 s on 16 vCPUs (AMD EPYC).", "r²SCAN relaxation, 2 runs (68 atoms): 28 s (48 k-points, 2 steps) and 34 s (12 k-points, 9 steps) on 16 vCPUs (AMD EPYC).", "r²SCAN single point with band energies, 2 runs (68 atoms, 12 k-points): 17 s (bands at 7 k-points) and 60 s (bands at 80 k-points) on 16 vCPUs (AMD EPYC).", "Together these used 43 vCPU-minutes."]}}